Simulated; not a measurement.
{"material": "SrZrO₃/Ba₀.₅Sr₀.₅ZrO₃ on SrZrO₃(001)", "family": "junctions of perovskite oxides", "design": {"substrate": "SrZrO3", "face": "001", "first": "SrZrO3", "second": "Ba0.5Sr0.5ZrO3"}, "junction": "SrZrO₃/Ba₀.₅Sr₀.₅ZrO₃ on SrZrO₃(001)", "structure": "perovskite", "substrate": "SrZrO₃", "face": "(001)", "method": {"program": "dft", "version": "0.2.0 for most permittivities and relaxations of superlattices", "settings": "PAW at 520 eV. Each layer is relaxed in r²SCAN as a strained bulk crystal. Its band edges are those of a dielectric-dependent hybrid, which is PBE0 with its share of exact exchange set once to the inverse of the layer's electronic permittivity in r²SCAN. r²SCAN adds the shifts from a finer k-mesh and from spin–orbit coupling. The potentials at the atoms of an r²SCAN superlattice line up the two layers, whose middles are held while the interfaces relax, and the barriers are the mean of its two interfaces'."}, "check_against_measurements": {"summary": "The barrier for holes was compared with five measured junctions (Schafranek et al., 2011; Treske et al., 2015; Baniecki et al., 2017; Kim et al., 2019; Hoffmann et al., 2026), which are too few for a verdict. Two of the five are photoemission values that their authors think 0.3 and 0.4 eV too small, and two more junctions were left out since laboratories disagree. Its mean error was 0.58 eV in a value, more than the measured values' mean size of 0.34 eV, and 0.43 eV in a change between two junctions, which beats predicting no change (0.73 eV) only through one of the five. Two barriers calculated as 1.1 eV were measured as 0.16 and 0.30 eV, and one calculated as −0.54 eV as 0.15 eV. HSE06, which hadn't been chosen beforehand, did better on the same five, with 0.37 eV in a value and 0.16 eV in a change. The barrier for electrons did worse than predicting no change, with a mean error of 1.2 eV on six junctions, whose values were derived from valence offsets and gaps, or from tunnelling fits that their authors call underestimates (Kim et al., 2017 and 2019; Cho et al., 2021). Alloys and the gaps are unchecked.", "properties": {"barrier for holes": {"bar": "missed, with too few cases, an error in a change of 0.43 eV, against a bar of 0.35 and 0.73 for predicting no change, and an error in a value of 0.58 eV, against a bar of 0.17", "least_change_taken_as_resolved": "0.75 eV"}}, "failed": {"barrier for electrons": "an error in a change of 0.83 eV, against a bar of 0.13 and 0.27 for predicting no change"}}, "warnings": "An alloy is one small ordered cell, the interfaces are undoped, and the atoms don't vibrate. Whether a layer could be grown, or would relax its strain, separate or take another structure, is untested. Each bulk layer keeps a centre of inversion, so a ferroelectric is calculated unpolarised. The superlattice's free planes can polarise. In five junctions with a titanate, barring their moves in the plane changed the r²SCAN line-up by up to 0.05 eV. Relaxed in the DFT code's r²SCAN, eleven alloys' lattice constants lay from 0.1% below to 0.8% above the interpolated ones, so an alloy's strains can be out by that much. Two B cations in equal amounts are in rock-salt order, whose gap may be far from a random alloy's. The layers share an AO plane at one interface and a BO₂ plane at the other, and the barriers are the mean of the two. Those planes leave no charge even where the cations' valences differ, so any electron gas is left out.", "definitions": "The barrier for electrons is the second layer's conduction edge less the first's, and that for holes is the first's valence edge less the second's. Of the four methods, the last is the result, and the only one that the check against measurements speaks of. The substrate only sets the lattice in the plane. Strain is positive under tension, against a lattice that in an alloy is interpolated linearly between calculated ones.", "barriers_from_the_first_layer_into_the_second_eV": {"r²SCAN": {"electrons": -0.324, "holes": -0.007}, "HSE06": {"electrons": -0.357, "holes": -0.013}, "dielectric-dependent hybrid": {"electrons": -0.38, "holes": -0.059}, "that hybrid with spin–orbit coupling": {"electrons": -0.379, "holes": -0.059}}, "calculated_alignment": "between straddling and staggered, as one barrier is under 0.1 eV", "layers": [{"material": "SrZrO₃", "is_an_ordered_model_of_an_alloy": false, "strains_along_the_cell_vectors_in_the_plane_percent": [0.0, 0.0], "principal_strains_in_the_plane_percent": [0.0, 0.0], "strain_along_the_growth_percent": -0.1, "mean_bonds_A": {"Zr–O": 2.1}, "mean_B_O_B_angles_degrees": {"in the plane": 156.2, "across the plane": 155.5}, "electronic_permittivity_r2scan": 4.25, "share_of_exact_exchange": 0.236, "orbitals_of_the_edges_r2scan": {"valence": {"O 2p": 0.979, "Sr 5s": 0.009}, "conduction": {"O 2p": 0.024, "Zr 4d": 0.976}}, "gap_eV": {"r²SCAN": 4.283, "HSE06": 5.302, "dielectric-dependent hybrid": 5.932, "that hybrid with spin–orbit coupling": 5.925}, "structure_before_relaxing_A": {"symbols": ["O", "O", "O", "O", "O", "O", "O", "O", "O", "O", "O", "O", "Zr", "Zr", "Zr", "Zr", "Sr", "Sr", "Sr", "Sr"], "cell": [[5.812, 0.0, 0.0], [0.0, 5.812, 0.0], [0.0, 0.0, 8.22]], "positions": [[1.3077, 1.5983, -0.205485], [4.2137, 1.3077, 0.205485], [1.5983, 4.5043, -0.205485], [4.5043, 4.2137, 0.205485], [0.290621, 0.0, 2.055], [2.615379, 2.906, 2.055], [1.3077, 1.5983, 4.315485], [4.2137, 1.3077, 3.904515], [1.5983, 4.5043, 4.315485], [4.5043, 4.2137, 3.904515], [-0.290621, 0.0, 6.165], [3.196621, 2.906, 6.165], [0.0, 0.0, 0.0], [2.906, 2.906, 0.0], [0.0, 0.0, 4.11], [2.906, 2.906, 4.11], [2.906, 0.0, 2.055], [0.0, 2.906, 2.055], [2.906, 0.0, 6.165], [0.0, 2.906, 6.165]]}, "structure_after_relaxing_A": {"symbols": ["O", "O", "O", "O", "O", "O", "O", "O", "O", "O", "O", "O", "Zr", "Zr", "Zr", "Zr", "Sr", "Sr", "Sr", "Sr"], "cell": [[5.812, 0.0, 0.0], [0.0, 5.812, 0.0], [0.0, 0.0, 8.211578]], "positions": [[1.249176, 1.657868, 7.889033], [4.155176, 1.248132, 0.322545], [1.656824, 4.563868, 7.889033], [4.562824, 4.154132, 0.322545], [0.433001, 0.10454, 2.052894], [2.472999, 3.01054, 2.052894], [1.249176, 1.657868, 4.428333], [4.155176, 1.248132, 3.783244], [1.656824, 4.563868, 4.428333], [4.562824, 4.154132, 3.783244], [5.378999, -0.10454, 6.158683], [3.339001, 2.80146, 6.158683], [0.0, 0.0, 0.0], [2.906, 2.906, 0.0], [0.0, 0.0, 4.105789], [2.906, 2.906, 4.105789], [2.941757, -0.168638, 2.052894], [-0.035757, 2.737362, 2.052894], [2.870243, 0.168638, 6.158683], [0.035757, 3.074638, 6.158683]]}}, {"material": "Ba₀.₅Sr₀.₅ZrO₃", "is_an_ordered_model_of_an_alloy": true, "strains_along_the_cell_vectors_in_the_plane_percent": [-1.16, -1.16], "principal_strains_in_the_plane_percent": [-1.16, -1.16], "strain_along_the_growth_percent": 0.95, "mean_bonds_A": {"Zr–O": 2.094}, "mean_B_O_B_angles_degrees": {"in the plane": 162.1, "across the plane": 164.0}, "electronic_permittivity_r2scan": 4.37, "share_of_exact_exchange": 0.229, "orbitals_of_the_edges_r2scan": {"valence": {"O 2p": 0.996}, "conduction": {"O 2p": 0.02, "Zr 4d": 0.98}}, "gap_eV": {"r²SCAN": 3.951, "HSE06": 4.931, "dielectric-dependent hybrid": 5.493, "that hybrid with spin–orbit coupling": 5.488}, "structure_before_relaxing_A": {"symbols": ["O", "O", "O", "O", "O", "O", "O", "O", "O", "O", "O", "O", "Zr", "Zr", "Zr", "Zr", "Ba", "Sr", "Ba", "Sr"], "cell": [[5.812, 0.0, 0.0], [0.0, 5.812, 0.0], [0.0, 0.0, 8.373235]], "positions": [[1.3077, 1.5983, -0.209345], [4.2137, 1.3077, 0.209345], [1.5983, 4.5043, -0.209345], [4.5043, 4.2137, 0.209345], [0.29058, 0.0, 2.093309], [2.61542, 2.906, 2.093309], [1.3077, 1.5983, 4.395963], [4.2137, 1.3077, 3.977272], [1.5983, 4.5043, 4.395963], [4.5043, 4.2137, 3.977272], [-0.29058, 0.0, 6.279926], [3.19658, 2.906, 6.279926], [0.0, 0.0, 0.0], [2.906, 2.906, 0.0], [0.0, 0.0, 4.186618], [2.906, 2.906, 4.186618], [2.906, 0.0, 2.093309], [0.0, 2.906, 2.093309], [2.906, 0.0, 6.279926], [0.0, 2.906, 6.279926]]}, "structure_after_relaxing_A": {"symbols": ["O", "O", "O", "O", "O", "O", "O", "O", "O", "O", "O", "O", "Zr", "Zr", "Zr", "Zr", "Ba", "Sr", "Ba", "Sr"], "cell": [[5.812, 0.0, 0.0], [0.0, 5.812, 0.0], [0.0, 0.0, 8.394368]], "positions": [[1.253084, 1.652918, 8.10205], [4.187481, 1.28148, -6.8e-05], [1.624519, 4.53052, 8.394435], [4.558916, 4.159082, 0.292317], [0.157426, 0.24832, 2.098592], [2.657744, 2.748494, 2.098592], [1.253084, 1.652918, 4.489501], [4.187481, 1.28148, 4.197251], [1.624519, 4.53052, 4.197116], [4.558916, 4.159082, 3.904866], [5.654574, -0.24832, 6.295776], [3.154256, 3.063506, 6.295776], [-0.0, 0.0, 0.0], [2.906, 2.906, 0.0], [-0.0, 0.0, 4.197184], [2.906, 2.906, 4.197184], [2.952995, -0.046997, 2.098592], [0.054428, 2.851621, 2.098592], [2.859005, 0.046997, 6.295776], [-0.054428, 2.960379, 6.295776]]}}], "superlattice": {"thicknesses_A": {"Ba₀.₅Sr₀.₅ZrO₃": 23.1, "SrZrO₃": 26.7}, "atoms_held": [1, 3, 6, 8, 11, 14, 17, 20, 23, 26, 29, 31, 34, 36, 39, 42, 45, 48, 51, 53, 56, 59, 63, 66, 70, 73, 76, 79, 82, 85, 89, 92, 95, 98, 102, 105, 108, 111, 115, 118], "structure_before_relaxing_A": {"symbols": ["O", "O", "O", "O", "O", "O", "O", "O", "O", "O", "O", "O", "O", "O", "O", "O", "O", "O", "O", "O", "O", "O", "O", "O", "O", "O", "O", "O", "O", "O", "O", "O", "O", "Zr", "Zr", "Zr", "Zr", "Zr", "Zr", "Zr", "Zr", "Zr", "Zr", "Zr", "Ba", "Ba", "Ba", "Sr", "Sr", "Sr", "Ba", "Ba", "Sr", "Sr", "Sr", "O", "O", "O", "O", "O", "O", "O", "O", "O", "O", "O", "O", "O", "O", "O", "O", "O", "O", "O", "O", "O", "O", "O", "O", "O", "O", "O", "O", "O", "O", "O", "O", "O", "O", "O", "O", "O", "O", "O", "Zr", "Zr", "Zr", "Zr", "Zr", "Zr", "Zr", "Zr", "Zr", "Zr", "Zr", "Zr", "Zr", "Sr", "Sr", "Sr", "Sr", "Sr", "Sr", "Sr", "Sr", "Sr", "Sr", "Sr", "Sr", "Sr"], "cell": [[5.812, 0.0, 0.0], [0.0, 5.812, 0.0], [0.0, 0.0, 49.77214]], "positions": [[1.253084, 1.652918, 49.479823], [1.253084, 1.652918, 8.10205], [1.253084, 1.652918, 16.496418], [4.187481, 1.28148, 8.3943], [4.187481, 1.28148, 16.788668], [1.624519, 4.53052, 6.7e-05], [1.624519, 4.53052, 8.394435], [1.624519, 4.53052, 16.788803], [4.558916, 4.159082, 8.686685], [4.558916, 4.159082, 17.081053], [0.157426, 0.24832, 2.098592], [0.157426, 0.24832, 10.49296], [0.157426, 0.24832, 18.887328], [2.657744, 2.748494, 2.098592], [2.657744, 2.748494, 10.49296], [2.657744, 2.748494, 18.887328], [1.253084, 1.652918, 4.489501], [1.253084, 1.652918, 12.883869], [1.253084, 1.652918, 21.278237], [4.187481, 1.28148, 4.197251], [4.187481, 1.28148, 12.591619], [4.187481, 1.28148, 20.985987], [1.624519, 4.53052, 4.197116], [1.624519, 4.53052, 12.591484], [1.624519, 4.53052, 20.985852], [4.558916, 4.159082, 3.904866], [4.558916, 4.159082, 12.299234], [4.558916, 4.159082, 20.693602], [5.654574, 5.56368, 6.295776], [5.654574, 5.56368, 14.690144], [3.154256, 3.063506, 6.295776], [3.154256, 3.063506, 14.690144], [3.154256, 3.063506, 23.084512], [0.0, 0.0, 0.0], [0.0, 0.0, 8.394368], [0.0, 0.0, 16.788736], [2.906, 2.906, 8.394368], [2.906, 2.906, 16.788736], [0.0, 0.0, 4.197184], [0.0, 0.0, 12.591552], [0.0, 0.0, 20.98592], [2.906, 2.906, 4.197184], [2.906, 2.906, 12.591552], [2.906, 2.906, 20.98592], [2.952995, 5.765003, 2.098592], [2.952995, 5.765003, 10.49296], [2.952995, 5.765003, 18.887328], [0.054428, 2.851621, 2.098592], [0.054428, 2.851621, 10.49296], [0.054428, 2.851621, 18.887328], [2.859005, 0.046997, 6.295776], [2.859005, 0.046997, 14.690144], [5.757572, 2.960379, 6.295776], [5.757572, 2.960379, 14.690144], [5.757572, 2.960379, 23.084512], [1.249176, 1.657868, 24.814862], [1.249176, 1.657868, 33.02644], [1.249176, 1.657868, 41.238018], [4.155176, 1.248132, 25.459952], [4.155176, 1.248132, 33.67153], [4.155176, 1.248132, 41.883108], [4.155176, 1.248132, 0.322545], [1.656824, 4.563868, 24.814862], [1.656824, 4.563868, 33.02644], [1.656824, 4.563868, 41.238018], [4.562824, 4.154132, 25.459952], [4.562824, 4.154132, 33.67153], [4.562824, 4.154132, 41.883108], [4.562824, 4.154132, 0.322545], [0.433001, 0.10454, 27.190301], [0.433001, 0.10454, 35.401879], [0.433001, 0.10454, 43.613457], [2.472999, 3.01054, 27.190301], [2.472999, 3.01054, 35.401879], [2.472999, 3.01054, 43.613457], [1.249176, 1.657868, 29.56574], [1.249176, 1.657868, 37.777318], [1.249176, 1.657868, 45.988896], [4.155176, 1.248132, 28.920651], [4.155176, 1.248132, 37.132229], [4.155176, 1.248132, 45.343807], [1.656824, 4.563868, 29.56574], [1.656824, 4.563868, 37.777318], [1.656824, 4.563868, 45.988896], [4.562824, 4.154132, 28.920651], [4.562824, 4.154132, 37.132229], [4.562824, 4.154132, 45.343807], [5.378999, 5.70746, 23.084512], [5.378999, 5.70746, 31.29609], [5.378999, 5.70746, 39.507668], [5.378999, 5.70746, 47.719246], [3.339001, 2.80146, 31.29609], [3.339001, 2.80146, 39.507668], [3.339001, 2.80146, 47.719246], [0.0, 0.0, 25.137407], [0.0, 0.0, 33.348985], [0.0, 0.0, 41.560563], [2.906, 2.906, 25.137407], [2.906, 2.906, 33.348985], [2.906, 2.906, 41.560563], [2.906, 2.906, 0.0], [0.0, 0.0, 29.243196], [0.0, 0.0, 37.454774], [0.0, 0.0, 45.666352], [2.906, 2.906, 29.243196], [2.906, 2.906, 37.454774], [2.906, 2.906, 45.666352], [2.941757, 5.643362, 27.190301], [2.941757, 5.643362, 35.401879], [2.941757, 5.643362, 43.613457], [5.776243, 2.737362, 27.190301], [5.776243, 2.737362, 35.401879], [5.776243, 2.737362, 43.613457], [2.870243, 0.168638, 23.084512], [2.870243, 0.168638, 31.29609], [2.870243, 0.168638, 39.507668], [2.870243, 0.168638, 47.719246], [0.035757, 3.074638, 31.29609], [0.035757, 3.074638, 39.507668], [0.035757, 3.074638, 47.719246]]}, "structure_after_relaxing_A": {"symbols": ["O", "O", "O", "O", "O", "O", "O", "O", "O", "O", "O", "O", "O", "O", "O", "O", "O", "O", "O", "O", "O", "O", "O", "O", "O", "O", "O", "O", "O", "O", "O", "O", "O", "Zr", "Zr", "Zr", "Zr", "Zr", "Zr", "Zr", "Zr", "Zr", "Zr", "Zr", "Ba", "Ba", "Ba", "Sr", "Sr", "Sr", "Ba", "Ba", "Sr", "Sr", "Sr", "O", "O", "O", "O", "O", "O", "O", "O", "O", "O", "O", "O", "O", "O", "O", "O", "O", "O", "O", "O", "O", "O", "O", "O", "O", "O", "O", "O", "O", "O", "O", "O", "O", "O", "O", "O", "O", "O", "O", "Zr", "Zr", "Zr", "Zr", "Zr", "Zr", "Zr", "Zr", "Zr", "Zr", "Zr", "Zr", "Zr", "Sr", "Sr", "Sr", "Sr", "Sr", "Sr", "Sr", "Sr", "Sr", "Sr", "Sr", "Sr", "Sr"], "cell": [[5.812, 0.0, 0.0], [0.0, 5.812, 0.0], [0.0, 0.0, 49.77214]], "positions": [[1.2831, 1.634364, 49.479991], [1.253084, 1.652918, 8.10205], [1.248445, 1.64979, 16.503686], [4.187481, 1.28148, 8.3943], [4.195315, 1.290258, 16.853687], [1.665976, 4.558175, -0.252569], [1.624519, 4.53052, 8.394435], [1.627621, 4.533019, 16.739071], [4.558916, 4.159082, 8.686685], [4.552452, 4.15689, 17.074627], [0.227, 0.172433, 2.102703], [0.157426, 0.24832, 10.49296], [0.217683, 0.1845, 18.893943], [2.57955, 2.834193, 2.097725], [2.657744, 2.748494, 10.49296], [2.595238, 2.83198, 18.898203], [1.248514, 1.641453, 4.490128], [1.253084, 1.652918, 12.883869], [1.28079, 1.644157, 21.28932], [4.19482, 1.290573, 4.116463], [4.187481, 1.28148, 12.591619], [4.175784, 1.256459, 20.866663], [1.614426, 4.521879, 4.273833], [1.624519, 4.53052, 12.591484], [1.672959, 4.56634, 21.244968], [4.542457, 4.158358, 3.915696], [4.558916, 4.159082, 12.299234], [4.611098, 4.125473, 20.671451], [5.628818, 5.578411, 6.298575], [5.654574, 5.56368, 14.690144], [3.165731, 3.036016, 6.295022], [3.154256, 3.063506, 14.690144], [3.307503, 2.873004, 23.06204], [-0.000291, 0.007938, -0.004215], [0.0, 0.0, 8.394368], [-0.001931, -0.016944, 16.794871], [2.906, 2.906, 8.394368], [2.889267, 2.907621, 16.793892], [-0.004295, -0.019777, 4.197222], [0.0, 0.0, 12.591552], [0.002582, 0.011445, 21.006499], [2.886928, 2.902282, 4.197494], [2.906, 2.906, 12.591552], [2.934668, 2.919526, 21.001359], [2.93813, 5.743737, 2.095079], [2.952995, 5.765003, 10.49296], [2.943845, 5.747714, 18.901871], [0.007166, 2.791045, 2.136441], [0.054428, 2.851621, 10.49296], [0.016999, 2.796834, 18.860593], [2.863138, 0.050858, 6.296329], [2.859005, 0.046997, 14.690144], [5.761791, 2.96425, 6.299044], [5.757572, 2.960379, 14.690144], [5.840706, 3.053323, 23.032249], [1.241807, 1.670755, 24.787568], [1.249176, 1.657868, 33.02644], [1.248906, 1.657775, 41.233798], [4.147929, 1.241476, 25.401348], [4.155176, 1.248132, 33.67153], [4.154025, 1.246554, 41.882831], [4.179518, 1.259334, 0.147852], [1.678285, 4.586453, 24.828037], [1.656824, 4.563868, 33.02644], [1.657318, 4.564312, 41.24161], [4.57266, 4.151039, 25.450696], [4.562824, 4.154132, 33.67153], [4.563976, 4.152903, 41.883637], [4.60396, 4.125176, 0.332042], [0.426346, 0.11804, 27.176159], [0.433001, 0.10454, 35.401879], [0.429675, 0.11455, 43.61328], [2.480572, 3.001246, 27.17733], [2.472999, 3.01054, 35.401879], [2.473771, 3.000304, 43.611948], [1.248648, 1.660556, 29.558701], [1.249176, 1.657868, 37.777318], [1.242394, 1.664211, 45.998438], [4.153295, 1.245754, 28.913632], [4.155176, 1.248132, 37.132229], [4.148716, 1.240339, 45.377724], [1.65978, 4.566603, 29.549778], [1.656824, 4.563868, 37.777318], [1.672099, 4.579012, 45.962218], [4.567074, 4.152468, 28.911551], [4.562824, 4.154132, 37.132229], [4.56814, 4.149504, 45.332289], [5.420795, 5.665025, 23.059018], [5.382911, 5.708391, 31.290751], [5.378999, 5.70746, 39.507668], [5.409949, 5.662395, 47.719959], [3.336786, 2.803919, 31.291216], [3.339001, 2.80146, 39.507668], [3.310901, 2.863363, 47.716902], [0.009813, -0.00697, 25.120031], [0.0, 0.0, 33.348985], [-0.000428, 0.000501, 41.559947], [2.904901, 2.910659, 25.120351], [2.906, 2.906, 33.348985], [2.906563, 2.905367, 41.560125], [2.930114, 2.916882, 0.00103], [0.000868, 0.00133, 29.234507], [0.0, 0.0, 37.454774], [0.005602, -0.008063, 45.664433], [2.908416, 2.906185, 29.234311], [2.906, 2.906, 37.454774], [2.902042, 2.909252, 45.66448], [2.94475, 5.645187, 27.168485], [2.941757, 5.643362, 35.401879], [2.942322, 5.643633, 43.619677], [5.780704, 2.736703, 27.176087], [5.776243, 2.737362, 35.401879], [5.777319, 2.735283, 43.613917], [2.889731, 0.167045, 23.059987], [2.870203, 0.16806, 31.289135], [2.870243, 0.168638, 39.507668], [2.885069, 0.166966, 47.718699], [0.036626, 3.074231, 31.29079], [0.035757, 3.074638, 39.507668], [0.028006, 3.053491, 47.746295]]}}, "run_times": ["r²SCAN relaxation of a strained layer in the DFT code, 4 runs (20 atoms): 45 to 67 s each on 16 vCPUs (AMD EPYC).", "r²SCAN bands and permittivity of a strained layer in the DFT code, 2 runs (20 atoms): 98 to 107 s each on 16 vCPUs (Intel Xeon).", "r²SCAN, HSE06, dielectric-dependent hybrid and spin–orbit levels of a strained layer in the DFT code, 2 runs (20 atoms): 93 to 235 s each on 16 vCPUs (AMD EPYC, Intel Xeon).", "r²SCAN relaxation of the superlattice (120 atoms): 164 s on 16 vCPUs (AMD EPYC)."]}